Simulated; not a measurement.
{"formula": "BaSrMgSi2O7", "space_group": "P2_1", "property": "point defect", "of": {"defect": "Ba vacancy"}, "method": {"name": "r²SCAN supercell at one k-point, searched from several starting structures in PBEsol, corrected for its size, and set against HSE06's band edges", "program": "VASP 6.6.1, with our DFT code for the band edges and the permittivity, and pydefect 0.10.1 for the correction"}, "notes": ["Charges from +2 to −2 were calculated, in a supercell of 48 atoms whose images lie 9.6 Å apart. There, at one mean-value k-point, away from Γ, VASP relaxed 52 defect structures with PBEsol, and then, with r²SCAN, the best at each charge that the defect held. A relaxation stops, often at its first step in the second functional, once it is predicted to gain under 4 meV more in the first or 8 meV in the second, and that gain is counted. One that runs out of steps may have up to 50 meV left. The size correction (after Kumagai and Oba) uses a static permittivity of 7.1 to 8.4 by axis.", "The remaining notes are on the crystal's structure and ground state.", "The gap in r²SCAN is typically 20 to 30% too narrow, by our tests."], "caution": "Some of these results are doubtful; see the notes after them.", "structure": {"cell": {"a": 5.275, "b": 8.122, "c": 8.126, "beta": 90.91}, "sites": [["Ba", "2a", 0.0131, 0, 0.0881], ["Sr", "2a", 0.0042, 0.6662, 0.4162], ["Mg", "2a", 0.4979, 0.8335, 0.747], ["Si", "2a", 0.4446, 0.4708, 0.6016], ["Si", "2a", 0.4562, 0.1952, 0.8767], ["O", "2a", 0.2397, 0.6911, 0.1273], ["O", "2a", 0.2513, 0.9727, 0.4045], ["O", "2a", 0.2953, 0.4111, 0.4347], ["O", "2a", 0.3109, 0.0274, 0.8189], ["O", "2a", 0.3122, 0.642, 0.6613], ["O", "2a", 0.3357, 0.2551, 0.0503], ["O", "2a", 0.3492, 0.3333, 0.7404]], "relaxed_in": "r²SCAN", "starting_structure": "a calculated one from the Materials Project"}, "values": {"stable_charges": null, "transition_levels": null, "formation_energy_with_fermi_level_at_valence_band_top_eV": null, "formation_energy_with_fermi_level_in_mid_gap_eV": null}, "ground_state": {"method": "r²SCAN", "program": "our DFT code", "energy_above_hull_meV_per_atom": 1, "magnetic_order": "none"}, "notes_on_the_results": {"notes": ["The band edges are HSE06's, by our DFT code, 6.3 eV apart. Aligned by the mean electrostatic potential, HSE06's valence-band top lies 0.81 eV below r²SCAN's, and its conduction-band bottom 0.27 eV above r²SCAN's, whose gap is 5.22 eV with the supercell's settings. Unless it is said below, a deep level stays put while those edges move, so its depth changes by that edge's shift.", "The defect's levels aren't settled, since at a charge of +2 and 0 the whole cell rearranged. Started from the same rearrangement, the perfect supercell gains nothing that matters in PBEsol, so the rearrangement is the defect's own, and reaches too far for this cell.", "The study goes on without counting those runs of the defect, so none of the numbers below is settled. As the Fermi level rises through the gap, the defect's charge goes from 0 to −1, then −2. (0/−1) isn't settled: at a charge of 0, a state that holds its hole may be missing. (−1/−2) lies 2.36 eV above the valence-band top and 3.94 eV below the conduction-band bottom: its hole traps itself on a single O (one with 1 Ba, 1 Si and 1 Sr neighbours). That comes from the closed shell's own orbital, counted from the band edge, which avoids the self-interaction that spreads such a carrier. This level moves with that edge, so HSE06's shift is no part of its depth. It isn't known whether the defect can turn positive.", "At a charge of −2, its 8 nearest O (at first 2.68 to 2.92 Å away) move by up to 0.3 Å outwards and 0.1 Å inwards. At a charge of −1 the defect has the trapped hole. 85% of its orbital is on one O. The O's bond to Si, of 1.59 Å, lengthens by 0.09 Å, its bond to Sr, of 2.54 Å, lengthens by 0.18 Å, and its bond to Ba, of 2.71 Å, lengthens by 0.17 Å.", "Formation energy, not settled: 1.38 eV with the Fermi level in mid-gap (5.07 eV or less at the valence-band top and −4.91 eV at the conduction-band bottom), under the conditions of growth that favour the defect most, with a chemical potential, counted from the element at 0 K, of −5.92 eV for Ba, in equilibrium with O₂ gas at 1000 K and 1 bar, solid Ba₂MgSi₂O₇ from the Materials Project, solid Sr₂MgSi₂O₇ from the Materials Project and solid SrMgSi₂O₆ from our own calculations. Under the conditions that favour it least, it costs 3.90 eV more. Where the energy is below zero, the defect would form until it had moved the Fermi level. These energies put the crystal 1 meV per atom above its competing phases of other formulas, which is within the functional's error, so it is taken as level with them, which narrows the chemical potentials' range or fixes them.", "At a charge of −1 the defect can capture an electron from the conduction-band bottom, which frees 3.94 eV. Its luminescence isn't settled, since its levels aren't, so these numbers are only for information. The atoms then move, by 3.1 amu^½ Å in mass-weighted distance, and give 1.32 eV to phonons, so the emission peaks at 2.61 eV. Of that relaxation, 0.51 eV is the correction for the cell's size, mostly for the ions' polarisation beyond it. The motion and its forces are only those within the cell. By the forces that set off that motion, the phonons' mean energy is 77 meV, and so the Huang–Rhys factor is 17. That makes the band 0.75 eV wide at half its height in the cold, and 0.79 eV at 300 K. The two states' parabolas cross 1.3 eV up, which is the classical barrier to capture without light. Any error in HSE06's gap passes into these energies.", "At a charge of +2, +1 and 0 at least one starting structure didn't settle, or rearranged the whole cell, and is left out. At a charge of 0 or above, the vacancy's holes can bond the anions around it in many ways. So further starting structures brought those anions together, or moved one towards the empty site. The most promising new structures, if any, were also relaxed in r²SCAN, and count where it finds them clearly lower. A still lower one isn't ruled out.", "These further numbers aren't settled. States at a charge of +2 and 0 aren't counted, since the whole cell rearranged. If they are counted, then by r²SCAN's own states, at +2, +1, 0, −1 and −2, without the trapped one, (+2/0) lies 0.64 eV above the valence-band top, (0/−2) lies 1.36 eV above the valence-band top and the metastable (0/−1) lies 1.95 eV above the valence-band top. A carrier in a wide orbital is counted from its band edge there, and moves with it from r²SCAN to HSE06. The energy of so spread a hole depends on the cell. At its one k-point, the perfect crystal's highest filled level lies 0.14 eV below the valence-band top."], "on_the_method": {"known_error": "This sort of defect wasn't checked systematically, but donors' levels deeper than 0.1 eV were 0.4 eV from measured ones on average, and anion vacancies' 0.6 eV; formation energies were 0.5 eV off for Schottky and Frenkel pairs, nearly all in halides, and a like calculation of neutral oxygen vacancies was 0.8 eV off."}}, "run_times": {"this_property": ["Our DFT code, r²SCAN single point (24 atoms, 24 k-points): 21 s on 4 vCPUs (Intel Xeon).", "Our DFT code, HSE06 single point (24 atoms, 16 k-points): 82 s on 16 vCPUs (Intel Xeon).", "Our DFT code, r²SCAN single point with band energies (24 atoms, 54 k-points, bands at 4 k-points): 32 s on 4 vCPUs (Intel Xeon).", "Our DFT code, r²SCAN DFPT Γ-point phonons, permittivity and Born charges with their ground state (24 atoms, 24 k-points, further k-points of its own for the field's response): 59 s on 16 vCPUs (AMD EPYC).", "pydefect, finite-size charge corrections, 47 runs: 2 to 3 s each on 4 vCPUs, summing to 96 s.", "Its runs, timed or not, include those on the perfect crystal, and any on an element, but not those behind its hull of competing phases."]}}